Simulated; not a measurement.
{"formula": "ZnPtIrO6", "space_group": "P-31c", "property": "band gap", "method": {"name": "HSE06, without phonons or spin–orbit coupling", "program": "dft", "known_error": "In our one test on a magnet of a 4d or 5d metal HSE06's gap was about 2 eV wider than the measured one, and in 44 magnetic insulators of 3d metals it missed by 0.7 eV on average."}, "notes": ["Whether the gap is direct is judged in the zone of the magnetic cell, which is twice as large as the crystal's primitive cell and folds its bands.", "HSE06 with spin–orbit coupling isn't set up here for magnets.", "Spin–orbit coupling, which is left out, may change this gap.", "The remaining notes are on the crystal's structure and ground state.", "The ground state's band edges weren't searched for again with spin–orbit coupling, so its gap with that may be too wide. The ground state's two gaps alone don't show whether spin–orbit coupling has inverted the bands.", "The magnetic orders were compared without spin–orbit coupling, which is strong on Ir, and can change which is lowest.", "r²SCAN can choose the wrong magnetic order, or give one to a crystal that really has none."], "caution": "Some of these results are doubtful; see the notes after them.", "values": {"band_gap_eV": 1.18, "gap_type": "indirect, but nearly direct", "least_direct_gap_eV": 1.19, "band_gap_with_spin_orbit_eV": null}, "structure": {"cell": {"a": 5.116, "c": 8.757}, "sites": [["Zn", "2b", 0, 0, 0], ["Pt", "2c", "1/3", "2/3", 0.25], ["Ir", "2d", "2/3", "1/3", 0.25], ["O", "12i", 0.0088, 0.3548, 0.6299]], "relaxed_in": "r²SCAN", "starting_structure": "a calculated one from the Alexandria database"}, "ground_state": {"method": "r²SCAN", "program": "dft", "energy_above_hull_meV_per_atom": 95, "band_gap_eV": 0.34, "band_gap_with_spin_orbit_eV": 0.22, "magnetic_order": "antiferromagnetic", "kind_of_order_is_decided_in_this_method": false}, "notes_on_the_results": {"notes": ["HSE06 can hold up moments and open a false gap in a compound of a 4d or 5d metal that is really a metal, as many ruthenates and molybdates are.", "The remaining notes are on the crystal's structure and ground state.", "The magnetic order is undecided, since the states that were compared may fill their orbitals differently.", "In its magnetic order, a distortion strains the crystal by up to 0.3%, which is averaged out in the structure that is given."]}, "run_times": {"this_property": ["HSE06 single point with band energies (36 atoms, 16 k-points, bands at 7 k-points, spin-polarised): 2.3 min on 16 vCPUs (AMD EPYC)."]}}